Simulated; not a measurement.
{"formula": "Ca2IrGa3", "space_group": "R-3m", "property": "Bader charges", "method": {"name": "r²SCAN, with Bader's analysis of the density", "program": "our DFT code", "known_error": "In our tests on over 100 crystals, our DFT code's and VASP's mean charges of an element differed by 0.01 e in the median, and by about 0.3 e at most, in perchlorates, where our DFT code's match a calculation with all the electrons."}, "notes": ["A Bader charge is not an oxidation state: in a salt it's usually smaller, and in an alloy it also counts how the atoms share the space.", "Our own script averages the atoms' charges, and gives any maximum of the density on a bond between two like atoms of a non-metal or metalloid to those atoms.", "Electrons between the atoms, as in an electride, count as an atom's unless the density has a maximum there.", "The values leave out spin–orbit coupling."], "structure": {"cell": {"a": 5.445, "c": 13.136}, "sites": [["Ca", "6c", 0, 0, 0.3726], ["Ir", "3a", 0, 0, 0], ["Ga", "9d", 0.5, 0, 0.5]], "relaxed_in": "r²SCAN", "starting_structure": "a calculated one from the Alexandria database"}, "values": {"mean_charges_e": {"Ca": 1.31, "Ir": -1.46, "Ga": -0.39}, "mean_basin_volumes_Å3": {"Ca": 13.3, "Ir": 26.4, "Ga": 19.8}}, "ground_state": {"method": "r²SCAN", "program": "our DFT code", "energy_above_hull_meV_per_atom": 99, "magnetic_order": "none"}, "notes_on_the_results": {"notes": ["The remaining notes are on the crystal's structure and ground state.", "The crystal lies 99 meV per atom above another structure of this formula, one from Alexandria in space group P6_3/mmc."]}, "run_times": {"this_property": ["Our DFT code, r²SCAN single point with Bader charges (6 atoms, 9×9×9 k-mesh): 23 s on 4 vCPUs (Intel Xeon)."]}}